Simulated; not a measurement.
{"formula": "MnW2Se2S4", "space_group": "Pc", "property": "surface energy and band edges", "of": {"face": "(1 0 0)", "terminations": ["Se, with Mn at 1.55 Å beneath it as cut", "S, with W at 1.55 Å, S at 3.09 Å and S at 6.21 Å beneath it as cut"]}, "method": {"name": "r²SCAN+rVV10 on a slab, with HSE06 for the band edges that are marked so", "program": "dft", "known_error": "Magnets with a gap are untested, and on ten faces of other crystals ionisation energies were on average 0.8 eV too low in r²SCAN and 0.4 eV off in HSE06, and up to 1.7 and 1.1 too low."}, "notes": ["The slab was started in the crystal's magnetic order, and no other was tried at the face.", "Layers, chains or molecules can stay where they began, with forces under the limit, so the outer atoms' moves are unsure.", "The moments are sizes, for each element's outermost atoms, however deep those lie. Each is within a sphere whose radius is about 0.4 of its atom's shortest bond, so a change in that bond at the face changes the value by that alone.", "The cut breaks no bond between nearest neighbours.", "The slab's two sides differ, so its energy and stress are their means, and any pair of numbers is in the order of the terminations.", "The slab's atoms weren't shaken in DFT, so any distortion that orders the orbitals at the face may have been missed. In our tests with a U on six faces whose ions have a choice of orbitals, shaking lowered two surface energies, by 12 and 23%.", "The slab is bare and stoichiometric. A learned potential (PET-OMat) chose its cut, and r²SCAN+rVV10 relaxed it from the crystal's own positions, with its middle held. A reconstruction may have been missed.", "The values leave out spin–orbit coupling.", "The remaining notes are on the crystal's structure and ground state.", "r²SCAN+rVV10 can choose the wrong magnetic order, or give one to a crystal that really has none."], "caution": "The crystal's structure or ground state is in some doubt; see the notes after the results.", "values": {"mean_surface_energy_J_per_m2": 0.19, "cleavage_energy_meV_per_A2": 23.6, "ionisation_energy_eV": [4.8, 4.89], "electron_affinity_eV": [4.53, 4.62], "ionisation_energy_hse06_eV": [4.94, 5.02], "electron_affinity_hse06_eV": [4.48, 4.56], "mean_tensile_surface_stress_averaged_over_directions_N_per_m": 0.1, "outer_atoms_move_out_from_slab_middle_A": [{"Se": 0.01}, {"S": 0.01}], "moment_within_spheres_of_topmost_atoms_μB": [{"Mn": 2.75}, {"Mn": 2.75}], "their_moment_within_spheres_in_the_crystal_μB": [{"Mn": 2.75}, {"Mn": 2.75}]}, "structure": {"cell": {"a": 18.924, "b": 3.215, "c": 5.59, "beta": 95.69}, "sites": [["Mn", "2a", 0, 0.2362, 0], ["W", "2a", 0.3352, 0.2501, 0.4451], ["W", "2a", 0.6648, 0.2501, 0.2221], ["Se", "2a", 0.0825, 0.2597, 0.3613], ["Se", "2a", 0.9177, 0.2592, 0.306], ["S", "2a", 0.2531, 0.2498, 0.0844], ["S", "2a", 0.4173, 0.2499, 0.1395], ["S", "2a", 0.5827, 0.2499, 0.5277], ["S", "2a", 0.7469, 0.2498, 0.5828]], "relaxed_in": "r²SCAN+rVV10", "starting_structure": "a calculated one from the Alexandria database", "slab": {"atoms": 72, "thickness_A": 37.7, "surface_cell": {"a": 5.59, "b": 6.43, "gamma": 90.0}}}, "ground_state": {"method": "r²SCAN+rVV10", "program": "dft", "energy_above_hull_meV_per_atom": 76, "magnetic_order": "antiferromagnetic"}, "notes_on_the_results": {"notes": ["Another cut of this face gives 0.19 J/m², as the mean of its two sides.", "The remaining notes are on the crystal's structure and ground state.", "The crystal's relaxation began in space group P3m1 with 9 atoms in the primitive cell, and didn't keep that symmetry.", "The ground state's band edges weren't searched for again with spin–orbit coupling, so its gap with that may be too wide.", "Calculated moments can open a gap as narrow as this crystal's in one that is really a metal, as r²SCAN's do in TaSe₂, though a real gap may also be wider."]}, "run_times": {"this_property": ["The learned potential PET-OMat, first guess at the structure, which DFT may not use (36 atoms): 13 s on 4 vCPUs (AMD EPYC).", "The learned potential PET-OMat, screening and relaxations of candidate slabs, 2 runs: 3.0 min (at most 96 atoms, 3 faces) and 14 min (at most 181 atoms, 13 faces) on 16 vCPUs (AMD EPYC).", "r²SCAN+rVV10 single point, 9 runs (spin-polarised): from 10 s (36 atoms, 9 k-points, cell with vacuum) to 6.9 min (72 atoms, 30 k-points, cell with vacuum) on 16 vCPUs, summing to 19 min.", "r²SCAN+rVV10 relaxation in a fixed cell, 4 runs (16 k-points, spin-polarised, cell with vacuum): from 32 s (36 atoms, 4 steps) to 92 s (72 atoms, 2 steps) on 16 vCPUs, summing to 4.3 min.", "r²SCAN+rVV10 single point with band energies, 4 runs (spin-polarised): from 35 s (36 atoms, 30 k-points, bands at 1 k-point) to 4.6 min (72 atoms, 30 k-points, bands at 22 k-points, cell with vacuum) on 16 vCPUs, summing to 10 min.", "HSE06 single point with band energies, 3 runs (36 atoms, 20 k-points, spin-polarised): from 4.4 min (bands at 5 k-points) to 4.8 min (bands at 3 k-points) on 32 vCPUs, summing to 14 min.", "PBEsol+U single point, 4 runs (36 atoms, 9 k-points, spin-polarised): 29 to 39 s each on 4 vCPUs (AMD EPYC), summing to 2.3 min.", "PBEsol+U search for the lowest filling of the orbitals (36 atoms, 9 k-points, spin-polarised, light settings): 6.1 min on 4 vCPUs (AMD EPYC).", "HSE06 single point, 2 runs (36 atoms, 9 k-points, spin-polarised, cell with vacuum): 2.5 to 3.3 min each on 16 vCPUs (AMD EPYC).", "Together these used 23 vCPU-hours.", "These runs were for 2 cuts of its faces together."]}}